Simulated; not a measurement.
{"formula": "K3Na2I5", "space_group": "Immm", "property": "relaxed structure and formation energy", "method": {"name": "r²SCAN+rVV10", "program": "our DFT code"}, "notes": ["A learned potential took the relaxation's first steps, and DFT finished it. No distortion of lower symmetry was looked for, except any that an order of spins or orbitals brings, so the crystal may be unstable against one.", "The values with spin–orbit coupling rest on a further run, with no atom moved. All the others leave it out. In our tests on six compounds, our DFT code and VASP differed by 0.01 eV per atom on average in the coupling's effect on the formation energy.", "The hull is built from a list of measured and predicted phases of these elements, in the same method. Most of those were relaxed by a learned potential and then loosely by DFT, which in a few left the potential's cell as it was.", "A label such as K1 counts that element's sites, in the structure's order.", "The formation energy is relative to bcc K, bcc Na and solid I₂.", "Our list of phases has no other structure of this formula, so none was compared.", "The gap of a halide in r²SCAN+rVV10 is typically 25 to 35% too narrow, by our tests.", "With spin–orbit coupling a gap in r²SCAN+rVV10 is usually too narrow, so it needn't be nearer the real one than the gap without."], "values": {"formation_energy_eV_per_atom": -1.592, "energy_above_hull_meV_per_atom": 13, "cohesive_energy_eV_per_atom": 2.82, "band_gap_eV": 4.4, "gap_is_direct": true, "least_direct_gap_eV": 4.4, "density_g_per_cm3": 3.4, "volume_Å3_per_atom": 38.91, "magnetic_order": "none", "formation_energy_with_spin_orbit_eV_per_atom": -1.577, "band_gap_with_spin_orbit_eV": 4.1, "least_direct_gap_with_spin_orbit_eV": 4.1, "dimensions_of_bonding": 3, "is_polar": false, "nearest_neighbours_Å": {"Na–I": 3.19, "K–I": 3.42}, "neighbours": {"K1": "6 I (2 at 3.42 and 4 at 3.52 Å) [KI₆ octahedron, angles 84 to 96°]", "K2": "6 I (2 at 3.42, 2 at 3.44 and 2 at 3.47 Å) [KI₆ octahedron, angles 86 to 94°]", "Na": "6 I (2 at 3.19, 2 at 3.27 and 2 at 3.42 Å) [NaI₆ octahedron, angles 86 to 96°]", "I1": "6 K (2 at 3.42 and 4 at 3.47 Å)", "I2": "2 Na at 3.27 Å and 4 K (2 at 3.42 and 2 at 3.52 Å)", "I3": "4 Na (2 at 3.19 and 2 at 3.42 Å) and 2 K at 3.44 Å"}, "lowest_mixture_of_other_formulas": [{"formula": "KI", "space_group": "Fm-3m", "share_of_atoms": 0.6, "formation_energy_eV_per_atom": -1.693, "structure_is_from": "the Materials Project"}, {"formula": "NaI", "space_group": "Fm-3m", "share_of_atoms": 0.4, "formation_energy_eV_per_atom": -1.472, "structure_is_from": "the Materials Project"}], "energy_above_that_mixture_meV_per_atom": 13}, "structure": {"cell": {"a": 4.722, "b": 6.837, "c": 24.101}, "sites": [["K", "2a", 0, 0, 0], ["K", "4i", 0, 0, 0.3944], ["Na", "4i", 0, 0, 0.2018], ["I", "2d", 0.5, 0, 0.5], ["I", "4j", 0.5, 0, 0.1082], ["I", "4j", 0.5, 0, 0.2906]], "relaxed_in": "r²SCAN+rVV10", "before_relaxation": {"source": "a calculated one, made by putting other elements into a structure from the Materials Project or the Crystallography Open Database and relaxing it with the learned potential PET-OMat", "space_group": "Immm", "cell": {"a": 4.854, "b": 6.993, "c": 24.583}, "sites": [["K", "2a", 0, 0, 0], ["K", "4i", 0, 0, 0.3939], ["Na", "4i", 0, 0, 0.202], ["I", "2d", 0.5, 0, 0.5], ["I", "4j", 0.5, 0, 0.1086], ["I", "4j", 0.5, 0, 0.2902]]}}, "notes_on_the_results": {"notes": ["Through its 6 I, Na shares edges with 6 Na, and corners with 2 Na (Na–I–Na 174°). That count leaves out K.", "No moments survive from a start with parallel spins.", "The band gap is direct, at Γ."], "on_the_method": {"known_error": "On compounds with a large volume per atom in our tests, it missed measured formation enthalpies by 0.06 eV per atom and volumes by 1.7% on average. Its competing phases and elements may have used any of our builds. Put on one zero, their energies agreed within 0.13 meV per atom in nine of ten, but about one magnetic run in fifty ended in another state."}}, "run_times": {"relaxation_and_ground_state": ["The learned potential PET-MAD, first guess at the structure, which DFT may not use (10 atoms): 9 s on 4 vCPUs (Intel Xeon).", "Our DFT code, r²SCAN+rVV10 single point, 2 runs (10 atoms): 9 s (15 k-points) and 20 s (25 k-points, spin-polarised) on 4 vCPUs (Intel Xeon).", "Our DFT code, r²SCAN+rVV10 relaxation (10 atoms, 25 k-points, 5 steps): 23 s on 4 vCPUs (Intel Xeon).", "Our DFT code, r²SCAN+rVV10 relaxation (10 atoms, 96 k-points, 2 steps): 15 s on 16 vCPUs (Intel Xeon).", "Our DFT code, r²SCAN+rVV10 single point with band energies (10 atoms, 25 k-points, bands at 59 k-points): 15 s on 16 vCPUs (Intel Xeon).", "Our DFT code, r²SCAN+rVV10 single point with band energies (10 atoms, 25 k-points, bands at 4 k-points): 9 s on 4 vCPUs (Intel Xeon).", "Our DFT code, r²SCAN+rVV10+SOC single point with band energies, 2 runs (10 atoms, 15 k-points): 10 s (with a search for the band edges over many further k-points) and 13 s (bands at 8 k-points) on 16 vCPUs (Intel Xeon).", "Together these used 19 vCPU-minutes."]}}